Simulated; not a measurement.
{"step": "BH2Cl* → BH2* + Cl*", "face": "W(110)", "about": "Part of a network of reactions for the thermal atomic layer deposition of W on itself. The slab was cut from the crystal at rev-vdW-DF2's lattice (a = 3.172 Å), and is 6.7 Å thick, with its lowest 50% of atoms held. In rev-vdW-DF2's tests of this slab with Cl, CO and an adatom, a finer k-mesh than the energies' moved an energy of adsorption by up to 0.04 eV (2.1%), a wider cell (where the site was the same) by 0.010 eV (0.5%), and more held layers by 0.02 eV (0.8%), where the percentages are of those energies' mean size.", "method": "Plane-wave PAW DFT in our DFT code. rev-vdW-DF2 made the structures and vibrations, from starts that learned potentials proposed, and r²SCAN+rVV10, optB88-vdW and RPBE are single points on those structures. optB88-vdW is close kin to rev-vdW-DF2, so their agreement shows little, and RPBE has no dispersion, so it binds large fragments too weakly. A star marks what is adsorbed. Each fragment is alone in its cell on a clean face, where a film that grows is crowded and rough. Energies are electronic, with no zero-point energy unless they say so. The slab is W64, with its lowest 32 atoms held, in a cell of 1.14 nm² by 22.5 Å, with a dipole correction. Its k-mesh is 3×3 for structures and 3×3 for energies, which are extrapolated from a Gaussian smearing of 0.2 eV. Each energy had a search for lower electronic states. rev-vdW-DF2's also tested for a magnet, and the other methods have spin only where it found one. Wavenumbers are with the slab held still, so by the reduced mass the stretch of a bond to one of its atoms is too low, by up to about half where that atom is much the lighter. Reactants and products are each at their lowest found, and apart, from runs that aren't among those timed here. Free molecules and solids were relaxed in rev-vdW-DF2 too, in cells and meshes of their own, and each method has one cutoff for them and the slab. Atoms count as bonded within 1.22 times the sum of their covalent radii plus 0.1 Å, and hollows of different stacking aren't told apart.", "search": "The learned potential PET-MAD began 18 scans and 40 guesses with the bonds half made, and refined the lowest, which it also tried at 24 other places. Another learned potential climbed from 32 copies of the lowest tops. DFT tried 2 of the lowest paths, and a lower one may exist. Moves between sites and conformers are taken to be faster than the step. One calculator jumped between all these structures, which is the likely cause of any warning on its trajectory's energy.", "known_errors": ["Against 15 barriers of small molecules on Ru, Rh, Ir and NiAl, derived from measurements (three are those of functionals that match molecular beams, one of them RPBE), the mean absolute error was 0.41 eV (46% of the mean size) in rev-vdW-DF2, 0.50 (55%) in r²SCAN+rVV10, 0.35 (39%) in optB88-vdW and 0.16 (18%) in RPBE. On average rev-vdW-DF2 put the 7 from the gas 0.56 eV (77%) too low, the 5 splittings on the surface 0.29 eV (31%) too low and the 3 recombinations 0.28 eV (22%) too high. In rev-vdW-DF2, 29 differences between them of over 0.2 eV (0.87 on average) were 58% off, and 86% had the right sign. So rev-vdW-DF2 missed our pass mark (0.2 eV and 25%, with differences under 50% off and 85% right in sign). RPBE met it. Trends between faces are barely tested. No measured case had a halogen, a precursor or a large ligand, or was on Mo or a silicide.", "A random 162 steps were searched again on PET-MAD alone, about three times as hard and from another seed. In rev-vdW-DF2 its top was over 0.1 eV lower (about 14% of a typical barrier) in 24, and that much higher in 11. Only 10 of the lower ones were converged saddles that lead to the products, and those were at most 0.5 eV lower.", "As a test of the program alone, VASP made r²SCAN+rVV10 single points on the same structures for 1099 steps of smaller fragments without spin. Its barriers differed from our DFT code's by a mean 0.004 eV (0.6% of their mean size), and by at most 0.03."], "outcome": "The top is a saddle that was converged on DFT's forces, with a negative curvature along its mode. DFT relaxations from its two sides gave the structures before and after it. Those could stop at 0.05 eV/Å, so either may be a shelf and no true minimum.", "top_above_the_reactants_eV": {"rev-vdW-DF2": 0.18, "r²SCAN+rVV10": 0.19, "optB88-vdW": 0.17, "RPBE": 0.19, "range": "0.02 eV, 11% of their mean size (0.02 eV without RPBE)"}, "top_above_the_free_molecule_eV": {"rev-vdW-DF2": -2.69, "r²SCAN+rVV10": -3.02, "optB88-vdW": -2.53, "RPBE": -1.94, "range": "1.08 eV, 42% of their mean size (0.49 eV without RPBE)", "signs": "agree"}, "reaction_energy_eV": {"rev-vdW-DF2": -0.81, "r²SCAN+rVV10": -0.99, "optB88-vdW": -0.79, "RPBE": -0.73, "range": "0.26 eV, 31% of their mean size (0.20 eV without RPBE)", "signs": "agree"}, "rates": {"about": "By transition-state theory, at kT/h over the highest in free energy of the top and the two sides, with no tunnelling, diffusion or count of equivalent paths. Where two fragments meet, a constant is per site, and is to be multiplied by both coverages. The adsorbate's atoms vibrate harmonically on a rigid slab, with imaginary modes and those under 50 cm⁻¹ raised to that, which understates the entropy of what is loosely bound.", "°C": [200, 300, 400], "forward": {"rev-vdW-DF2_zero_point_change_to_the_top_eV": -0.05, "rev-vdW-DF2_prefactor_over_the_top_at_300_°C_per_s": "8.3e+12", "log10_rate_constant_per_s": {"rev-vdW-DF2": [11.4, 11.7, 12.0], "r²SCAN+rVV10": [11.3, 11.7, 11.9], "optB88-vdW": [11.5, 11.8, 12.0], "RPBE": [11.4, 11.7, 11.9], "range": [0.2, 0.1, 0.1], "range_without_RPBE": [0.2, 0.1, 0.1]}}, "backward": {"rev-vdW-DF2_zero_point_change_to_the_top_eV": 0.01, "rev-vdW-DF2_prefactor_over_the_top_at_300_°C_per_s": "3.9e+12", "log10_rate_constant_per_s": {"rev-vdW-DF2": [1.9, 3.7, 5.0], "r²SCAN+rVV10": [-0.1, 2.1, 3.7], "optB88-vdW": [2.3, 4.1, 5.3], "RPBE": [2.7, 4.4, 5.6], "range": [2.8, 2.3, 1.9], "range_without_RPBE": [2.4, 2.0, 1.6]}}, "from_the_gas": {"about": "Of an ideal gas that is trapped at every collision, and then either leaves or takes this step, on 15 sites a nm².", "collisions_per_site_and_s_at_10_Pa": [12000.0, 11000.0, 9700.0], "log10_chance_per_collision": {"rev-vdW-DF2": [0.0, 0.0, 0.0], "r²SCAN+rVV10": [0.0, 0.0, 0.0], "optB88-vdW": [0.0, 0.0, 0.0], "RPBE": [0.0, 0.0, 0.0], "range": [0.0, 0.0, 0.0], "range_without_RPBE": [0.0, 0.0, 0.0]}}}, "in_rev-vdW-DF2": {"apart": {"BH2Cl*": "B to 3 W; H to 1 W (×2); Cl to 1 W", "BH2*": "B to 4 W; H to 1 W (×2)", "Cl*": "Cl to 3 W"}, "along_the_path": {"before": {"eV_against_the_top_on_the_structures_mesh": -0.11, "parting_B1–Cl4_Å": 1.91, "bonded": "B to 3 W; H to 1 W (×2); Cl to 1 W"}, "top": {"eV_against_the_top_on_the_structures_mesh": 0.0, "parting_B1–Cl4_Å": 2.29, "bonded": "B to 3 W; H to 1 W (×2); Cl to 1 W"}, "after": {"eV_against_the_top_on_the_structures_mesh": -0.99, "parting_B1–Cl4_Å": 3.83, "bonded": "B to 4 W; H to 1 W (×2); Cl to 3 W"}}, "at_the_top": {"bonds_to_the_slab_Å": {"B1–W(s)": [2.25, 2.25, 2.39], "H2–W(s)": [2.06], "H3–W(s)": [2.06], "Cl4–W(s)": [2.47]}, "own_bonds_Å": {"B1–H2": 1.26, "B1–H3": 1.26, "B1–Cl4": 2.29}, "bader_charge_e": -0.98, "bader_charges_e": {"B1": 0.59, "H2": -0.52, "H3": -0.52, "Cl4": -0.52}, "work_function_eV": {"clean": 5.02, "with_it": 5.02}, "d_band_centre_of_the_bonded_atoms_when_clean_eV": 0.0, "largest_move_of_a_slab_atom_Å": 0.07, "wavenumbers_cm-1": "239i 86 167 247 415 465 609 701 806 1070 2069 2153", "structure_Å": "B1 0.00 0.00 1.57; H2 -0.29 -1.13 2.04; H3 0.97 0.65 2.04; Cl4 -1.70 1.20 2.52; W(s) 1.27 1.05 0.04; W(s) -0.57 -1.55 0.04; W(s) -1.52 1.07 0.07"}}, "notes": ["No barrier was sought between the gas and its adsorbed state."], "run_times": ["a search for a fragment's poses with the learned potential PET-MAD (68 atoms): 102 s on 16 vCPUs (Intel Xeon).", "a search for a step's saddles with the learned potential PET-MAD (68 atoms): 247 s on 16 vCPUs (Intel Xeon).", "rev-vdW-DF2 search for a saddle and its ends in our DFT code, with the learned potential PET-MAD choosing the steps (68 atoms): 1,225 s on 16 vCPUs (AMD EPYC).", "rev-vdW-DF2 relaxation of a slab in our DFT code (64 atoms): 78 s on 16 vCPUs (Intel Xeon).", "rev-vdW-DF2 single point on a slab in our DFT code, with a search for lower electronic states, 3 runs (64 to 68 atoms): 35 to 337 s each on 16 vCPUs (AMD EPYC).", "r²SCAN+rVV10 single point on a slab in our DFT code, with a search for lower electronic states, 2 runs (64 to 68 atoms): 136 to 196 s each on 16 vCPUs (AMD EPYC, Intel Xeon).", "optB88-vdW single point on a slab in our DFT code, with a search for lower electronic states, 2 runs (64 to 68 atoms): 56 to 75 s each on 16 vCPUs (AMD EPYC).", "RPBE single point on a slab in our DFT code, with a search for lower electronic states, 2 runs (64 to 68 atoms): 36 to 37 s each on 16 vCPUs (AMD EPYC).", "searches for saddles and their ends with a learned potential, and not DFT (68 atoms): 13 s on one shared H100.", "rev-vdW-DF2 force constants of an adsorbate by finite differences in our DFT code (68 atoms): 462 s on 16 vCPUs (AMD EPYC)."]}